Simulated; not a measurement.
{"formula": "NaCuUS3", "space_group": "Cmcm", "property": "band gap", "method": {"name": "HSE06, without phonons or spin–orbit coupling", "program": "dft", "known_error": "We have no test on such magnets, and in our tests on four magnetic dioxides of actinides HSE06 missed the measured gap by 0.3 eV on average."}, "notes": ["The least direct gap is taken within one spin.", "HSE06's band edges were sought on its k-mesh, at points where the ground state's bands lie at or near their edges, and where its own levels pointed to a narrower gap. So a place that symmetry doesn't fix is usually taken from those bands, and is only rough.", "HSE06 with spin–orbit coupling isn't set up here for magnets.", "Spin–orbit coupling, which is left out, splits a partly filled f shell, and may change this gap markedly.", "Coordinates of k are in the reciprocal axes of the conventional cell.", "The remaining notes are on the crystal's structure and ground state.", "A partly filled 5f shell has several states in r²SCAN, and a calculation can end in one that is up to 0.1 eV per atom above the lowest, with another gap and another ranking of the magnetic orders.", "The ground state's moments on uranium are the spins alone, without the orbital moments that spin–orbit coupling brings. The real moments on uranium, and their order, may be quite different, or they may vanish.", "r²SCAN puts the filled 5f levels of uranium too high and the empty ones too low, so the real gap may be much wider than r²SCAN's.", "r²SCAN can choose the wrong magnetic order, or give one to a crystal that really has none."], "caution": "Some of these results are doubtful; see the notes after them.", "structure": {"cell": {"a": 3.92, "b": 12.781, "c": 10.392}, "sites": [["Na", "4c", 0, 0.2505, 0.25], ["Cu", "4c", 0, 0.5286, 0.25], ["U", "4a", 0, 0, 0], ["S", "4c", 0, 0.9254, 0.25], ["S", "8f", 0, 0.3656, 0.5733]], "relaxed_in": "r²SCAN", "starting_structure": "a calculated one from the Alexandria database"}, "values": {"band_gap_eV": 2.22, "gap_type": "indirect", "valence_top_at": "near k = (0.1, 0, 0)", "conduction_bottom_at": "near k = (0.38, 1, 0)", "least_direct_gap_eV": 2.3, "least_direct_gap_at": "near k = (0.38, 1, 0)", "band_gap_with_spin_orbit_eV": null}, "ground_state": {"method": "r²SCAN", "program": "dft", "energy_above_hull_meV_per_atom": 0, "band_gap_eV": 0.39, "band_gap_with_spin_orbit_eV": 0.0, "magnetic_order": "ferromagnetic", "kind_of_order_is_decided_in_this_method": false}, "notes_on_the_results": {"notes": ["Both edges belong to the majority spin.", "HSE06's state is the lower of two that were found with the d or f orbitals filled differently, by 5 meV per atom.", "The remaining notes are on the crystal's structure and ground state.", "The magnetic order is undecided, since the lowest states are too close to rank with confidence."]}, "run_times": {"this_property": ["HSE06 single point with band energies, 2 runs (12 atoms, 24 k-points, bands at 5 k-points, spin-polarised): 4.8 to 18 min each on 16 vCPUs.", "PBEsol+U single point, 2 runs (12 atoms, 12 k-points, spin-polarised): 20 s to 4.8 min each on 4 vCPUs (Intel Xeon).", "PBEsol+U search for the lowest filling of the orbitals (12 atoms, 12 k-points, spin-polarised, light settings): 6.7 min on 4 vCPUs (Intel Xeon).", "Together these used 6.7 vCPU-hours."]}}